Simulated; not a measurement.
{"formula": "Ba2Ag3US6", "space_group": "C2/m", "property": "magnetic ordering temperature, exchange couplings and magnons", "method": {"name": "r²SCAN+rVV10 fit to collinear orders' energies, with a classical Monte Carlo", "program": "The DFT code and UppASD 6.0.2", "known_error": "Our tests had too few crystals with such spins to give its error."}, "notes": ["These values belong to the calculated collinear order, which may well not be the real one, and another order would have others.", "The couplings are from the energies of collinear orders, with the relaxed crystal held. 10 runs were made, in cells of up to 24 atoms. The k-meshes have 18 to 24 points.", "The Curie–Weiss temperature is much rougher than an ordering temperature, and can have the wrong sign where couplings compete.", "With the same couplings, quantum spins S would have mean-field and Curie–Weiss temperatures (S + 1)/S times as large as these classical ones.", "The remaining notes are on the crystal's structure and ground state.", "A partly filled 5f shell has several states in r²SCAN, and a calculation can end in one that is up to 0.1 eV per atom above the lowest, with another gap and another ranking of the magnetic orders.", "The ground state's moments on uranium are the spins alone, without the orbital moments that spin–orbit coupling brings. The real moments on uranium, and their order, may be quite different, or they may vanish.", "r²SCAN puts the filled 5f levels of uranium too high and the empty ones too low, so the real gap may be much wider than r²SCAN's.", "r²SCAN+rVV10 can choose the wrong magnetic order, or give one to a crystal that really has none."], "caution": "Some of these results are doubtful; see the notes after them.", "values": {"neel_temperature_K": null}, "structure": {"cell": {"a": 7.425, "b": 14.074, "c": 6.024, "beta": 113.13}, "sites": [["Ag", "2a", 0, 0, 0], ["Ag", "4g", 0, 0.378, 0], ["Ba", "4h", 0, 0.1778, 0.5], ["U", "2d", 0, 0.5, 0.5], ["S", "4i", 0.2505, 0, 0.6996], ["S", "8j", 0.2229, 0.3605, 0.7812]], "relaxed_in": "r²SCAN+rVV10", "starting_structure": "a calculated one from the Alexandria database"}, "ground_state": {"method": "r²SCAN+rVV10", "program": "dft", "energy_above_hull_meV_per_atom": 39, "magnetic_order": "antiferromagnetic", "kind_of_order_is_decided_in_this_method": false}, "notes_on_the_results": {"notes": ["Because of the f moments of U, none of the figures below is given as a value.", "They are fitted to E = −Σ J e·e over pairs of unit vectors, so a positive J favours parallel spins. There are 5 couplings, out to 9.1 Å, which take in those of longer bonds. They have as many terms as there are energies, so nothing tests the fit. The spins are U 1.0 μB, by the orders' net moments. Spin–orbit coupling is left out, and the functional describes the f moments of U badly, so what follows may be far from the truth.", "The chief couplings in meV, each with the first atom's number of such neighbours and how their spins lie: U–U +0.05 (2 at 6.02 Å, parallel), −0.03 (2 at 7.42 Å, opposed), −0.20 (2 at 7.50 Å, opposed), +0.01 (4 at 7.96 Å, half opposed), −0.06 (4 at 9.06 Å, half opposed).", "All of one atom's couplings add up to: U +0.55 meV. In such a sum each counts as positive where it favours this order. In the model, parallel spins lie 0.56 meV per spin above this order, with the structure held.", "Cooled in UppASD, the model ends in a spiral or canted state, 0.04 meV per spin below this order. That gain is 12.3% of the cooled state's energy. In that state the U–U pairs at 9.06 Å that are parallel in this order have a mean cosine of −0.61, and the U–U pairs at 9.06 Å that are opposed in this order have a mean cosine of −0.60.", "In a classical Monte Carlo (UppASD) the cooled state orders at 1.4 K, against 2.4 K in mean field. That state isn't the collinear order that was calculated. The Curie–Weiss temperature is −2.2 K for these classical spins.", "The remaining notes are on the crystal's structure and ground state.", "The magnetic order is undecided, since the lowest states are too close to rank with confidence.", "The gap depends on the order: in r²SCAN+rVV10 and on the same k-points, another state, with a net moment of 1.0 μB per formula unit, has a gap that is 0.09 eV narrower."]}, "run_times": {"this_property": ["r²SCAN+rVV10 single point, 10 runs (24 atoms, spin-polarised): from 12 s (24 k-points) to 35 s (18 k-points) on 16 vCPUs (Intel Xeon), summing to 3.8 min.", "UppASD, classical Heisenberg Monte Carlo temperature scan with the model's ground state (2 spins and 14 couplings per cell, supercells of some thousands of spins): 19 s on 16 vCPUs (AMD EPYC).", "Together these used 65 vCPU-minutes."]}}